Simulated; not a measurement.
{"material": "Al₀.₄₃₇₅Ga₀.₅₆₂₅N/In₀.₃₁₂₅Al₀.₂₅Ga₀.₄₃₇₅N on GaN(10−10)", "family": "junctions of wurtzite nitrides and oxides", "design": {"substrate": "GaN", "face": "10-10", "first": "Al0.4375Ga0.5625N", "second": "In0.3125Al0.25Ga0.4375N"}, "junction": "Al₀.₄₃₇₅Ga₀.₅₆₂₅N/In₀.₃₁₂₅Al₀.₂₅Ga₀.₄₃₇₅N on GaN(10−10)", "substrate": "GaN", "face": "10-10", "method": "VASP. Each layer is strained to the substrate's lattice and relaxed in r²SCAN+rVV10. Its band edges are HSE06's, plus the shift that spin–orbit coupling gives the valence edge in r²SCAN. A superlattice of the two, relaxed in r²SCAN, lines them up. An alloy's conduction edge is the centre of its lowest unfolded valley.", "check_against_measurements": {"summary": "Against ten measured wurtzite junctions, all with GaN or ZnO as one side, changes in the barrier for holes were worse than predicting none. That comes from ScAlN on GaN, which missed a second-hand value (Jin et al., 2020, as quoted by Lonergan et al., 2026) by 0.79 eV. Our DFT code gives the same barrier within 0.01, and the cause is unchecked. Scandium was left out of these rules after that was seen. The other nine missed by 0.07 on average, where their measured barriers average only 0.11 and none is over 0.25, so they miss the bar too. Of four barriers for electrons, two came out at about half the measured value, and one at over twice it. Larger barriers are unchecked, and the gaps weren't scored.", "properties": {"barrier for electrons": {"bar": "missed, with only four measured junctions against the six needed, which were 0.18 eV off on barriers that average 0.33", "least_change_taken_as_resolved": "0.35 eV"}, "barrier for holes": {"bar": "missed, with an error in a change of 0.25 eV, or 0.09 without one junction with scandium, where predicting no change has 0.17 and the bar is half of that", "least_change_taken_as_resolved": "0.35 eV"}}, "failed": {"barrier for holes, counting one junction with scandium, which was then left out of the family": "an error in a change of 0.25 eV, against a bar of 0.09 and 0.17 for predicting no change"}}, "limits": "The atoms are at rest and the interfaces abrupt. Each layer is taken as coherent and uniform, whether or not it could be grown so. This method's gaps are mostly too small, by up to about 0.3 eV in cubic III–V compounds, 0.5 in cubic II–VI ones and 0.9 in ZnO, so it can close a narrow gap that is really open. An alloy's small cell can split its top valence bands without any strain, which lifts its valence edge. The small cell also mixes the valleys, so the conduction edge can lie 0.3 eV above the cell's lowest level, and is then uncertain by about 0.1. ", "definition": "A barrier is the step in energy that a carrier meets in passing from the first layer into the second, as the mean of the superlattice's two interfaces. For electrons it is the second layer's conduction edge less the first's, and for holes the first layer's valence edge less the second's.", "barriers_eV": {"HSE06": {"electrons": -0.938, "holes": -0.317}, "HSE06 with spin–orbit coupling": {"electrons": -0.938, "holes": -0.317}}, "alignment_as_calculated": "of type I, with both carriers in the second layer, though its smaller barrier is near enough to zero for the method's error to change the type", "first_layer": {"material": "Al0.4375Ga0.5625N", "cell": "one special quasirandom structure of 32 atoms", "unstrained_a_by_Vegards_law_A": 3.147, "mean_strain_in_plane_percent": 1.46, "strain_along_growth_axis_percent": -0.86, "mean_tensile_stress_in_plane_GPa": 5.8, "mean_bond_lengths_A": {"Al–N": 1.906, "Ga–N": 1.957}, "band_gap_eV": {"HSE06": 3.91, "HSE06 with spin–orbit coupling": 3.911}, "HSE06_valleys_above_conduction_edge_eV": {"Γ": [0.0], "U": [1.65, 1.59, 1.66], "K": [2.19], "M": [2.68, 2.4, 2.69]}, "r2SCAN_splitting_of_top_two_valence_bands_by_strain_and_the_cells_low_symmetry_eV": 0.127, "structure_before_relaxing": {"cell_A": [[10.362, 0.0, 0.0], [0.0, 6.364, 0.0], [0.0, -3.182, 5.404]], "symbols": ["Al", "N", "Al", "N", "Al", "N", "Al", "N", "Ga", "N", "Ga", "N", "Ga", "N", "Al", "N", "Ga", "N", "Ga", "N", "Ga", "N", "Ga", "N", "Al", "N", "Ga", "N", "Ga", "N", "Al", "N"], "positions_A": [[1.295, 0.0, 1.801], [3.238, 0.0, 1.801], [3.886, 1.591, 0.901], [0.648, 1.591, 0.901], [1.295, -1.591, 4.503], [3.238, -1.591, 4.503], [3.886, 0.0, 3.602], [0.648, 0.0, 3.602], [1.295, 3.182, 1.801], [3.238, 3.182, 1.801], [3.886, 4.773, 0.901], [0.648, 4.773, 0.901], [1.295, 1.591, 4.503], [3.238, 1.591, 4.503], [3.886, 3.182, 3.602], [0.648, 3.182, 3.602], [6.476, 0.0, 1.801], [8.419, 0.0, 1.801], [9.067, 1.591, 0.901], [5.829, 1.591, 0.901], [6.476, -1.591, 4.503], [8.419, -1.591, 4.503], [9.067, 0.0, 3.602], [5.829, 0.0, 3.602], [6.476, 3.182, 1.801], [8.419, 3.182, 1.801], [9.067, 4.773, 0.901], [5.829, 4.773, 0.901], [6.476, 1.591, 4.503], [8.419, 1.591, 4.503], [9.067, 3.182, 3.602], [5.829, 3.182, 3.602]]}, "structure_after_relaxing": {"cell_A": [[10.362, 0.0, 0.0], [0.0, 6.364, 0.0], [0.0, -3.182, 5.404]], "symbols": ["Al", "N", "Al", "N", "Al", "N", "Al", "N", "Ga", "N", "Ga", "N", "Ga", "N", "Al", "N", "Ga", "N", "Ga", "N", "Ga", "N", "Ga", "N", "Al", "N", "Ga", "N", "Ga", "N", "Al", "N"], "positions_A": [[1.313, 0.004, 1.8], [3.228, 0.035, 1.809], [3.868, 1.59, 0.9], [0.694, 1.557, 0.89], [1.31, -1.597, 4.5], [3.24, -1.597, 4.494], [3.854, -0.005, 3.604], [0.705, -0.036, 3.595], [1.307, 3.18, 1.805], [3.271, 3.148, 1.814], [3.887, 4.775, 0.907], [0.678, 4.808, 0.932], [1.305, 1.602, 4.494], [3.276, 1.597, 4.454], [3.881, 3.188, 3.605], [0.614, 3.222, 3.63], [6.456, 0.008, 1.803], [8.415, 0.004, 1.794], [9.077, 1.593, 0.902], [5.786, 1.627, 0.929], [6.457, -1.592, 4.501], [8.429, -1.624, 4.473], [9.091, -0.006, 3.606], [5.762, -0.002, 3.615], [6.459, 3.174, 1.806], [8.385, 3.175, 1.83], [9.064, 4.767, 0.907], [5.854, 4.738, 0.931], [6.466, 1.591, 4.491], [8.444, 1.621, 4.468], [9.063, 3.185, 3.598], [5.79, 3.184, 3.575]]}}, "second_layer": {"material": "In0.3125Al0.25Ga0.4375N", "cell": "one special quasirandom structure of 32 atoms", "unstrained_a_by_Vegards_law_A": 3.275, "mean_strain_in_plane_percent": -2.5, "strain_along_growth_axis_percent": 2.04, "mean_tensile_stress_in_plane_GPa": -8.7, "mean_bond_lengths_A": {"Al–N": 1.894, "Ga–N": 1.953, "In–N": 2.101}, "band_gap_eV": {"HSE06": 2.655, "HSE06 with spin–orbit coupling": 2.655}, "HSE06_valleys_above_conduction_edge_eV": {"Γ": [0.0], "U": [2.33, 2.62, 2.38], "M": [2.94, 3.57, 3.04], "K": [3.4]}, "r2SCAN_splitting_of_top_two_valence_bands_by_strain_and_the_cells_low_symmetry_eV": 0.109, "structure_before_relaxing": {"cell_A": [[10.362, 0.0, 0.0], [0.0, 6.364, 0.0], [0.0, -3.182, 5.759]], "symbols": ["In", "N", "Al", "N", "Al", "N", "In", "N", "Ga", "N", "Al", "N", "Ga", "N", "In", "N", "Ga", "N", "Ga", "N", "Ga", "N", "Ga", "N", "Ga", "N", "In", "N", "In", "N", "Al", "N"], "positions_A": [[1.295, 0.0, 1.92], [3.238, 0.0, 1.92], [3.886, 1.591, 0.96], [0.648, 1.591, 0.96], [1.295, -1.591, 4.799], [3.238, -1.591, 4.799], [3.886, 0.0, 3.839], [0.648, 0.0, 3.839], [1.295, 3.182, 1.92], [3.238, 3.182, 1.92], [3.886, 4.773, 0.96], [0.648, 4.773, 0.96], [1.295, 1.591, 4.799], [3.238, 1.591, 4.799], [3.886, 3.182, 3.839], [0.648, 3.182, 3.839], [6.476, 0.0, 1.92], [8.419, 0.0, 1.92], [9.067, 1.591, 0.96], [5.829, 1.591, 0.96], [6.476, -1.591, 4.799], [8.419, -1.591, 4.799], [9.067, 0.0, 3.839], [5.829, 0.0, 3.839], [6.476, 3.182, 1.92], [8.419, 3.182, 1.92], [9.067, 4.773, 0.96], [5.829, 4.773, 0.96], [6.476, 1.591, 4.799], [8.419, 1.591, 4.799], [9.067, 3.182, 3.839], [5.829, 3.182, 3.839]]}, "structure_after_relaxing": {"cell_A": [[10.362, 0.0, 0.0], [0.0, 6.364, 0.0], [0.0, -3.182, 5.788]], "symbols": ["In", "N", "Al", "N", "Al", "N", "In", "N", "Ga", "N", "Al", "N", "Ga", "N", "In", "N", "Ga", "N", "Ga", "N", "Ga", "N", "Ga", "N", "Ga", "N", "In", "N", "In", "N", "Al", "N"], "positions_A": [[1.303, 0.049, 1.936], [3.416, 0.009, 1.807], [3.893, 1.594, 0.931], [0.565, 1.694, 0.85], [1.205, -1.585, 4.863], [3.06, -1.602, 5.049], [3.851, -0.042, 3.879], [0.656, -0.035, 3.953], [1.298, 3.166, 1.889], [3.251, 3.157, 1.792], [3.868, 4.757, 0.968], [0.752, 4.695, 0.902], [1.255, 1.593, 4.844], [3.191, 1.587, 5.016], [3.79, 3.207, 3.84], [0.669, 3.228, 3.824], [6.431, 0.011, 1.93], [8.384, 0.098, 2.004], [9.01, 1.609, 0.965], [5.811, 1.6, 0.902], [6.541, -1.603, 4.821], [8.49, -1.641, 4.823], [9.065, -0.008, 3.844], [5.95, -0.104, 3.79], [6.451, 3.164, 1.944], [8.389, 3.086, 2.065], [9.035, 4.755, 0.963], [5.773, 4.756, 1.058], [6.489, 1.606, 4.851], [8.592, 1.636, 4.701], [9.108, 3.186, 3.826], [5.889, 3.289, 3.778]]}}, "superlattice_before_relaxing": {"cell_A": [[10.362, 0.0, 0.0], [0.0, 6.364, 0.0], [0.0, 0.0, 22.384]], "symbols": ["Al", "N", "Al", "N", "Al", "N", "Al", "N", "Ga", "N", "Ga", "N", "Ga", "N", "Al", "N", "Ga", "N", "Ga", "N", "Ga", "N", "Ga", "N", "Al", "N", "Ga", "N", "Ga", "N", "Al", "N", "Al", "N", "Al", "N", "Al", "N", "Al", "N", "Ga", "N", "Ga", "N", "Ga", "N", "Al", "N", "Ga", "N", "Ga", "N", "Ga", "N", "Ga", "N", "Al", "N", "Ga", "N", "Ga", "N", "Al", "N", "In", "N", "Al", "N", "Al", "N", "In", "N", "Ga", "N", "Al", "N", "Ga", "N", "In", "N", "Ga", "N", "Ga", "N", "Ga", "N", "Ga", "N", "Ga", "N", "In", "N", "In", "N", "Al", "N", "In", "N", "Al", "N", "Al", "N", "In", "N", "Ga", "N", "Al", "N", "Ga", "N", "In", "N", "Ga", "N", "Ga", "N", "Ga", "N", "Ga", "N", "Ga", "N", "In", "N", "In", "N", "Al", "N"], "positions_A": [[1.313, 0.004, 1.8], [3.228, 0.035, 1.809], [3.868, 1.59, 0.9], [0.694, 1.557, 0.89], [1.31, 4.767, 4.5], [3.24, 4.767, 4.494], [3.854, 6.359, 3.604], [0.705, 6.328, 3.595], [1.307, 3.18, 1.805], [3.271, 3.148, 1.814], [3.887, 4.775, 0.907], [0.678, 4.808, 0.932], [1.305, 1.602, 4.494], [3.276, 1.597, 4.454], [3.881, 3.188, 3.605], [0.614, 3.222, 3.63], [6.456, 0.008, 1.803], [8.415, 0.004, 1.794], [9.077, 1.593, 0.902], [5.786, 1.627, 0.929], [6.457, 4.772, 4.501], [8.429, 4.74, 4.473], [9.091, 6.358, 3.606], [5.762, 6.362, 3.615], [6.459, 3.174, 1.806], [8.385, 3.175, 1.83], [9.064, 4.767, 0.907], [5.854, 4.738, 0.931], [6.466, 1.591, 4.491], [8.444, 1.621, 4.468], [9.063, 3.185, 3.598], [5.79, 3.184, 3.575], [1.313, 3.186, 7.204], [3.228, 3.217, 7.212], [3.868, 4.772, 6.304], [0.694, 4.739, 6.294], [1.31, 1.585, 9.903], [3.24, 1.585, 9.897], [3.854, 3.177, 9.008], [0.705, 3.146, 8.999], [1.307, 6.362, 7.209], [3.271, 6.33, 7.218], [3.887, 1.593, 6.311], [0.678, 1.626, 6.336], [1.305, 4.784, 9.898], [3.276, 4.779, 9.858], [3.881, 0.006, 9.009], [0.614, 0.04, 9.034], [6.456, 3.19, 7.207], [8.415, 3.186, 7.198], [9.077, 4.775, 6.306], [5.786, 4.809, 6.333], [6.457, 1.59, 9.905], [8.429, 1.558, 9.877], [9.091, 3.176, 9.01], [5.762, 3.18, 9.019], [6.459, 6.356, 7.21], [8.385, 6.357, 7.234], [9.064, 1.585, 6.311], [5.854, 1.556, 6.335], [6.466, 4.773, 9.895], [8.444, 4.803, 9.872], [9.063, 0.003, 9.002], [5.79, 0.002, 8.979], [1.303, 0.049, 12.744], [3.416, 0.009, 12.614], [3.893, 1.594, 11.739], [0.565, 1.694, 11.658], [1.205, 4.779, 15.671], [3.06, 4.762, 15.857], [3.851, 6.322, 14.686], [0.656, 6.329, 14.761], [1.298, 3.166, 12.697], [3.251, 3.157, 12.599], [3.868, 4.757, 11.776], [0.752, 4.695, 11.71], [1.255, 1.593, 15.652], [3.191, 1.587, 15.824], [3.79, 3.207, 14.648], [0.669, 3.228, 14.632], [6.431, 0.011, 12.738], [8.384, 0.098, 12.812], [9.01, 1.609, 11.773], [5.811, 1.6, 11.71], [6.541, 4.761, 15.628], [8.49, 4.723, 15.631], [9.065, 6.356, 14.651], [5.95, 6.26, 14.597], [6.451, 3.164, 12.752], [8.389, 3.086, 12.873], [9.035, 4.755, 11.77], [5.773, 4.756, 11.866], [6.489, 1.606, 15.659], [8.592, 1.636, 15.509], [9.108, 3.186, 14.634], [5.889, 3.289, 14.586], [1.303, 3.231, 18.532], [3.416, 3.191, 18.402], [3.893, 4.776, 17.527], [0.565, 4.876, 17.446], [1.205, 1.597, 21.459], [3.06, 1.58, 21.645], [3.851, 3.14, 20.474], [0.656, 3.147, 20.549], [1.298, 6.348, 18.485], [3.251, 6.339, 18.387], [3.868, 1.575, 17.564], [0.752, 1.513, 17.498], [1.255, 4.775, 21.44], [3.191, 4.769, 21.612], [3.79, 0.025, 20.436], [0.669, 0.046, 20.42], [6.431, 3.193, 18.526], [8.384, 3.28, 18.6], [9.01, 4.791, 17.561], [5.811, 4.782, 17.498], [6.541, 1.579, 21.416], [8.49, 1.541, 21.419], [9.065, 3.174, 20.439], [5.95, 3.078, 20.385], [6.451, 6.346, 18.54], [8.389, 6.268, 18.661], [9.035, 1.573, 17.558], [5.773, 1.574, 17.654], [6.489, 4.788, 21.447], [8.592, 4.818, 21.297], [9.108, 0.004, 20.422], [5.889, 0.107, 20.374]]}, "superlattice_after_relaxing": {"cell_A": [[10.362, 0.0, 0.0], [0.0, 6.364, 0.0], [0.0, 0.0, 22.384]], "symbols": ["Al", "N", "Al", "N", "Al", "N", "Al", "N", "Ga", "N", "Ga", "N", "Ga", "N", "Al", "N", "Ga", "N", "Ga", "N", "Ga", "N", "Ga", "N", "Al", "N", "Ga", "N", "Ga", "N", "Al", "N", "Al", "N", "Al", "N", "Al", "N", "Al", "N", "Ga", "N", "Ga", "N", "Ga", "N", "Al", "N", "Ga", "N", "Ga", "N", "Ga", "N", "Ga", "N", "Al", "N", "Ga", "N", "Ga", "N", "Al", "N", "In", "N", "Al", "N", "Al", "N", "In", "N", "Ga", "N", "Al", "N", "Ga", "N", "In", "N", "Ga", "N", "Ga", "N", "Ga", "N", "Ga", "N", "Ga", "N", "In", "N", "In", "N", "Al", "N", "In", "N", "Al", "N", "Al", "N", "In", "N", "Ga", "N", "Al", "N", "Ga", "N", "In", "N", "Ga", "N", "Ga", "N", "Ga", "N", "Ga", "N", "Ga", "N", "In", "N", "In", "N", "Al", "N"], "positions_A": [[1.294, 0.012, 1.807], [3.202, 0.047, 1.862], [3.835, 1.586, 0.933], [0.64, 1.538, 0.878], [1.286, 4.766, 4.497], [3.22, 4.766, 4.518], [3.833, 6.362, 3.64], [0.676, 6.328, 3.596], [1.285, 3.164, 1.79], [3.243, 3.132, 1.863], [3.82, 4.775, 0.975], [0.669, 4.816, 0.943], [1.284, 1.599, 4.495], [3.254, 1.595, 4.489], [3.857, 3.182, 3.639], [0.589, 3.218, 3.621], [6.416, 0.024, 1.812], [8.376, 0.004, 1.764], [9.046, 1.588, 0.856], [5.774, 1.629, 0.847], [6.434, 4.77, 4.503], [8.407, 4.739, 4.463], [9.062, 6.359, 3.587], [5.742, 6.373, 3.631], [6.422, 3.16, 1.811], [8.352, 3.173, 1.795], [9.082, 4.77, 0.905], [5.775, 4.737, 1.026], [6.451, 1.591, 4.51], [8.425, 1.621, 4.453], [9.037, 3.183, 3.578], [5.768, 3.168, 3.588], [1.302, 3.187, 7.195], [3.217, 3.219, 7.228], [3.853, 4.772, 6.324], [0.676, 4.743, 6.295], [1.297, 1.611, 9.915], [3.231, 1.586, 9.91], [3.849, 3.173, 9.02], [0.699, 3.15, 8.977], [1.291, 6.363, 7.221], [3.255, 6.327, 7.24], [3.872, 1.59, 6.337], [0.665, 1.622, 6.337], [1.347, 4.763, 9.89], [3.323, 4.776, 9.902], [3.874, 0.008, 9.027], [0.613, 0.038, 9.066], [6.445, 3.186, 7.221], [8.404, 3.175, 7.189], [9.059, 4.777, 6.305], [5.775, 4.809, 6.346], [6.46, 1.589, 9.945], [8.428, 1.56, 9.946], [9.084, 3.164, 9.001], [5.752, 3.163, 9.039], [6.451, 6.36, 7.224], [8.379, 6.374, 7.229], [9.056, 1.587, 6.294], [5.839, 1.556, 6.351], [6.426, 4.775, 9.892], [8.377, 4.803, 9.762], [9.053, 0.017, 9.003], [5.778, 0.019, 8.994], [1.31, 0.028, 12.748], [3.426, -0.002, 12.549], [3.915, 1.598, 11.701], [0.625, 1.704, 11.677], [1.235, 4.777, 15.677], [3.09, 4.766, 15.825], [3.868, 6.324, 14.637], [0.683, 6.329, 14.77], [1.32, 3.177, 12.717], [3.276, 3.173, 12.543], [3.93, 4.76, 11.703], [0.757, 4.679, 11.705], [1.281, 1.595, 15.658], [3.22, 1.588, 15.791], [3.811, 3.21, 14.608], [0.693, 3.23, 14.643], [6.47, 0.001, 12.726], [8.427, 0.095, 12.839], [9.049, 1.616, 11.821], [5.815, 1.602, 11.796], [6.555, 4.765, 15.627], [8.507, 4.724, 15.642], [9.091, 6.355, 14.673], [5.966, 6.251, 14.579], [6.481, 3.184, 12.74], [8.421, 3.096, 12.9], [9.025, 4.756, 11.763], [5.849, 4.765, 11.761], [6.503, 1.607, 15.632], [8.61, 1.637, 15.528], [9.13, 3.189, 14.653], [5.909, 3.304, 14.571], [1.315, 3.226, 18.56], [3.427, 3.19, 18.386], [3.905, 4.774, 17.506], [0.592, 4.866, 17.45], [1.221, 1.569, 21.451], [3.072, 1.584, 21.617], [3.865, 3.152, 20.465], [0.656, 3.141, 20.582], [1.316, 6.348, 18.478], [3.268, 6.341, 18.366], [3.886, 1.576, 17.542], [0.768, 1.519, 17.502], [1.203, 4.797, 21.453], [3.132, 4.773, 21.566], [3.803, 0.021, 20.419], [0.67, 0.047, 20.393], [6.446, 3.196, 18.508], [8.402, 3.288, 18.609], [9.034, 4.786, 17.558], [5.821, 4.78, 17.485], [6.534, 1.582, 21.381], [8.491, 1.539, 21.355], [9.071, 3.184, 20.452], [5.964, 3.098, 20.365], [6.462, 6.34, 18.523], [8.4, 6.248, 18.665], [9.048, 1.569, 17.579], [5.793, 1.574, 17.635], [6.543, 4.789, 21.444], [8.657, 4.82, 21.401], [9.117, -0.01, 20.422], [5.903, 0.09, 20.359]]}, "run_times": ["r²SCAN+rVV10 relaxation of a strained layer in VASP, 2 runs (32 atoms): 814 to 1,692 s each on 16 vCPUs (AMD EPYC, Intel Xeon).", "r²SCAN and HSE06 levels of a strained layer in VASP, 2 runs (32 atoms): 2,300 to 2,678 s each on 16 vCPUs (AMD EPYC, Intel Xeon).", "r²SCAN levels of a strained layer, without and with spin–orbit coupling, in VASP, 2 runs (32 atoms): 686 to 978 s each on 16 vCPUs (AMD EPYC).", "r²SCAN relaxation of the superlattice in VASP (128 atoms): 4,012 s on 60 vCPUs (Intel Xeon)."]}